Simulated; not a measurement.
{"formula": "ZnGeSb2", "space_group": "I-42d", "property": "piezoelectric response", "method": {"name": "r²SCAN+rVV10, from the Berry phases and stresses of strained cells, the Born charges and the vibrations at Γ, at 0 K, with the response to a field in r²SCAN", "program": "dft", "known_error": "In our tests of r²SCAN on three crystals like wurtzite, d₃₃ was 2 to 20% from the measured one, and a soft crystal's coefficients, or those whose electrons' and atoms' parts largely cancel, can be much further off."}, "notes": ["The coefficients are the independent ones of one domain, in Voigt's notation, with x along a and y in the plane of a and b. e is for a held strain, and d for a free crystal.", "The values leave out spin–orbit coupling.", "The remaining notes are on the crystal's structure and ground state.", "With spin–orbit coupling a gap in r²SCAN+rVV10 is usually too narrow, so it needn't be nearer the real one than the gap without."], "caution": "Some of these results are doubtful; see the notes after them.", "structure": {"cell": {"a": 6.089, "c": 12.104}, "sites": [["Zn", "4a", 0, 0, 0], ["Ge", "4b", 0, 0, 0.5], ["Sb", "8d", 0.2455, 0.25, 0.125]], "relaxed_in": "r²SCAN+rVV10", "starting_structure": "a calculated one, made by putting other elements into a structure from the Materials Project or the Crystallography Open Database and relaxing it with the learned potential PET-OMat"}, "values": {"largest_longitudinal_e_C_per_m2": null, "largest_longitudinal_d_pC_per_N": null, "largest_shear_d_pC_per_N": null, "size_of_hydrostatic_d_pC_per_N": null, "largest_longitudinal_g_mV_m_per_N": null, "largest_thickness_coupling_k2_percent": null, "largest_shear_thickness_coupling_k2_percent": null, "largest_clamped_film_e31f_C_per_m2": null, "largest_harvesting_figure_GPa": null, "e_C_per_m2": null, "d_pC_per_N": null}, "ground_state": {"method": "r²SCAN+rVV10", "program": "dft", "energy_above_hull_meV_per_atom": 15, "magnetic_order": "none"}, "notes_on_the_results": {"notes": ["The numbers that follow are only as calculated, and are too unsure to count as results. In r²SCAN+rVV10 the least direct gap is only 0.23 eV, under our limit of 0.3 eV, below which the response to a field may not be converged.", "Piezoelectric stress coefficients, with x along a and y in the plane of a and b: e₁₄ = −0.06 and e₃₆ = −0.13 C/m². Strain coefficients, for a free crystal, as calculated but too unsure to count: d₁₄ = −1.5 and d₃₆ = −3.2 pC/N.", "Elastic constants, with the atoms free and no field: C₁₁ = 84.9, C₁₂ = 41.0, C₁₃ = 41.0, C₃₃ = 85.0, C₄₄ = 41.7 and C₆₆ = 41.5 GPa.", "The longitudinal e is largest in size along (x, y, z) = (0.58, 0.58, 0.58), at −0.10 C/m². Of that, −0.45 comes from the electrons with the atoms held, and +0.35 from the atoms' shifts.", "A plate's most nearly longitudinal thickness vibration has a coupling k² of up to 0.1%, with the plate's normal along (x, y, z) = (0.57, 0.57, 0.58). Along it, the static permittivity with the cell held is 19.0, and the stiffness against stretching is 111 GPa. A shear thickness vibration's k² is up to 0.1%, with the normal along (x, y, z) = (0.71, 0.00, 0.70). Its motion is along (x, y, z) = (0.00, 1.00, 0.00), with an e of 0.10 C/m² in size and a stiffness at zero field of 41.6 GPa. The static permittivity along that normal is 19.2.", "In a film that its substrate holds in the plane, the transverse coefficient e₃₁,f, which is the charge on its faces for a stretch in the plane, is up to 0.13 C/m² in size, with the film's normal along c. With that normal, e₃₁,f is −0.13 C/m² for a stretch along (x, y, z) = (0.71, 0.71, 0.00), against +0.13 for one across that. Of the −0.13, −0.43 comes from the electrons with the atoms held, and +0.30 from the atoms' shifts, to which the vibration at 224 cm⁻¹ (55% Ge and 36% Sb, by kinetic energy) gives +0.23. The harvesting figure e₃₁,f²/ε is up to 0.1 GPa, with the normal along c, where the film's relative permittivity is 19.6.", "In size, the largest longitudinal d is 1.2 pC/N, along (x, y, z) = (0.58, 0.58, 0.58). The largest voltage coefficient g of a plate with electrodes on its faces, which is d over the free crystal's permittivity, both along its normal, is 7.2 mV m/N, along (x, y, z) = (0.58, 0.58, 0.57). The largest shear coefficient of any cut is 3.2 pC/N in size, with the field along c, and the shear in the plane normal to the field. The crystal isn't polar, so an equal pressure on all sides gives no polarisation.", "The electrons' and the atoms' parts largely cancel, so e and the figures that follow from it are rough.", "The remaining notes are on the crystal's structure and ground state.", "In r²SCAN+rVV10, a gap as narrow as this crystal's is often half the real one, or less."]}, "run_times": {"this_property": ["r²SCAN+rVV10 finite-difference Γ-point phonons with their ground state (8 atoms, 200 k-points): 67 s on 16 vCPUs (AMD EPYC).", "r²SCAN DFPT permittivity and Born charges with their ground state (8 atoms, 200 k-points, further k-points of its own for the field's response): 97 s on 16 vCPUs (AMD EPYC).", "r²SCAN+rVV10 single point with Berry-phase polarisation (8 atoms, 8×8×8 k-mesh): 1.9 min on 4 vCPUs (AMD EPYC).", "r²SCAN+rVV10 single point with Berry-phase polarisation, 4 runs (8 atoms, 8×8×8 k-mesh): 57 to 81 s each on 16 vCPUs (AMD EPYC), summing to 4.5 min.", "Together these used 2.0 vCPU-hours."]}}